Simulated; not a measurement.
{"formula": "PtSnO4", "space_group": "C2/m", "property": "refractive index and optical absorption", "method": {"name": "r²SCAN+rVV10 by independent particles, moved to HSE06's gap, without excitons, local fields, phonons or spin–orbit coupling", "program": "dft", "known_error": "In our tests on 54 crystals with direct gaps over 1.2 eV, it missed the refractive index measured below the gap by 3% on average, while Abbe numbers were about a quarter too high, and absorption near the edge was often only half the measured."}, "notes": ["Local fields would lower the index and the absorption most for light polarised perpendicular to its layers. In our tests on four layered semiconductors, that index less the one within the layers was 0.2 to 0.6 too high, so a large birefringence may be half the real one, and a small one many times too small or of the wrong sign. If p, d or f levels of Pt form a band edge, spin–orbit coupling mixes them, which can brighten a weak or forbidden transition, though not one that parity forbids.", "If this gap lies between the filled and the empty d levels of Pt, excitations within that shell can absorb light far below it.", "The onsets share the error of HSE06's gap. We have no test on such crystals, and in our tests on nine compounds of Pd, Pt or Ir without moments, none an oxide, fluoride or chloride, HSE06 missed the measured gap by 0.3 eV on average, either way.", "Coordinates of k are in the reciprocal axes of the conventional cell.", "The remaining notes are on the crystal's structure and ground state.", "In our tests on compounds of Rh, Ir, Pd, Pt or Au with oxygen or a halogen, the gap in r²SCAN+rVV10 was typically 30 to 50% narrower than HSE06's, which may itself be too wide."], "caution": "Some of these results are doubtful; see the notes after them.", "structure": {"cell": {"a": 8.518, "b": 3.174, "c": 5.467, "beta": 102.75}, "sites": [["Pt", "2a", 0, 0, 0], ["Sn", "2d", 0, 0.5, 0.5], ["O", "4i", 0.1171, 0, 0.3643], ["O", "4i", 0.3873, 0, 0.1172]], "relaxed_in": "r²SCAN+rVV10", "starting_structure": "a calculated one from the Alexandria database"}, "values": {"refractive_index_at_long_wavelengths": 2.29, "electronic_permittivity": 5.26, "refractive_index_at_589_nm": 2.38, "refractive_index_at_589_nm_by_polarisation": {"perpendicular to the bc plane": 2.08, "along c": 2.47, "along b": 2.55}, "birefringence_at_long_wavelengths": 0.425, "birefringence_at_589_nm": 0.472, "abbe_number": 22, "onset_of_direct_absorption_at_1_per_μm_eV": 4.08, "onset_above_band_gap_eV": 0.29, "onset_of_direct_absorption_at_10_per_μm_eV": 4.21, "direct_absorption_at_589_nm_per_μm": 0, "efficiency_of_an_ideal_solar_cell_0.5_μm_thick_by_direct_absorption_percent": 0.0}, "ground_state": {"method": "r²SCAN+rVV10", "program": "dft", "energy_above_hull_meV_per_atom": 132, "magnetic_order": "none"}, "notes_on_the_results": {"notes": ["Every transition is moved up by 1.37 eV, which makes the least direct gap 3.85 eV, as in HSE06. The band gap in HSE06 is 3.80 eV, and without phonons nothing is absorbed between the two.", "The transition across r²SCAN+rVV10's least direct gap, at the zone-boundary point k = (0, 0, 0.5), is forbidden or nearly so: its Kane energy 2|p|²/m is under 0.01 eV. The first transition at that point whose mean Kane energy is 1 eV or more lies 1.21 eV higher.", "The polarisations' onsets lie close together: their spread, from where one reaches 1 per μm to where all do, is 0.06 eV.", "Up to 11 eV, the mean ε₂, smoothed by 0.1 eV, has peaks of 7.5 at 5.9 eV and 8.5 at 7.1 eV.", "Spin–orbit coupling, which is left out, narrows the least direct gap by 0.10 eV, and may move the onsets by as much.", "The remaining notes are on the crystal's structure and ground state.", "Another structure of this formula, one from OQMD in space group Cmmm, lies 102 meV per atom below the crystal."]}, "run_times": {"this_property": ["HSE06 single point with band energies (6 atoms, 128 k-points, bands at 7 k-points): 12 s on 16 vCPUs (AMD EPYC).", "r²SCAN+rVV10 single point with independent-particle optics (6 atoms, 225 k-points, 51 bands, k·p interpolation between the k-points): 28 s on 4 vCPUs (Intel Xeon).", "r²SCAN+rVV10 single point with independent-particle optics (6 atoms, 225 k-points, 1 k-point for the optics, 14 empty bands): 10 s on 4 vCPUs (AMD EPYC).", "Together these used 5.7 vCPU-minutes."]}}